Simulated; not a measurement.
{"material": "amorphous SiO₂/largely crystalline HfO₂ with an oxide layer of La, at 3.6×10¹⁴ cations/cm²", "family": "thinner and thicker dipole layers between amorphous silica and largely crystalline hafnia", "design": {"dopant": "La", "codopant": null, "share": 50, "cations": 4}, "added_cations_1e14_per_cm2": {"La": 3.63}, "method": "Learned potentials made this structure. NEP89 quenched the two films, and PET-MAD relaxed them, and then, with every mass set to 25 u, melted the middle of the stack at 5000 K, held it at 3200 K for 4.5 ps, cooled it to 1400 K in 9 ps and then to 100 K, and relaxed it. r²SCAN at 500 eV (PAW, Γ point, dipole correction) then relaxed it for up to 12 steps, towards 0.12 eV/Å. Atoms tagged 0 stayed where the potentials put them, and those tagged 2 moved as one body. The undoped stacks' and crystalline oxides' values were calculated beforehand in the DFT code, with the same PAW files. A threshold shift is the vacuum step of a blank, which is the same stack with a layer of HfO₂, less this stack's. The blank's layer has as many cations as this one. What HSE06 adds to the blank is taken from a blank with eight. No cell was tested for whether bonds still join the silica to the hafnia.", "check_against_measurements": "At this dose the method failed its check. With La, Al and Y, mean shifts from the blank were 0.165 V off, where predicting no shift gives 0.166, though the three came out in the measured order. From the stack with no layer, which wasn't the check's zero, they were 0.05 V off. The measured values were interpolated or scaled from other doses, and the other elements and quantities are unchecked at this one. Measured with La alone, in other stacks: −55 mV for each 10¹⁴/cm² (Suarez-Segovia et al., IEEE Electron Device Letters), and −0.35 V from a cap of unknown dose (Sato et al., VLSI Symposium 2008).", "limits": "There is no silicon channel, gate metal or fixed charge, and the layer was put at the interface by hand. The potentials have no explicit long-range electrostatics. PET-MAD's energies favour large dipoles more than r²SCAN's do, so it probably exaggerates differences between layers. The slab's free faces can set its gap. The melt's height is fixed by an assumed volume for each oxide, which the added thickness mostly repeats.", "note": "This is one small glass. Its step scatters from glass to glass by 0.6 to 1.2 V, depending on the layer, so only the mean of many is a prediction. A state's shares are as the DFT code divides it among the atoms, and another division would give other shares.", "zero_of_the_shifts": "The blank only adds HfO₂ to HfO₂, which should shift nothing, yet its vacuum step lies 0.21 ± 0.05 V from that of the stack with no layer, for an unknown cause. So the zero of these shifts is unsure by about that much, and those from the blank were mostly more negative than the measured ones.", "threshold_shift_of_all_cells_V": {"mean": -0.358, "standard_error": 0.069, "cells": 128, "mean_from_the_stack_with_no_layer": -0.145}, "r2SCAN": {"vacuum_step_hafnia_less_silica_eV": -0.759, "slab_gap_eV": 4.47, "highest_filled_state_shares": {"Si": 0.0, "O": 0.95, "Hf": 0.05, "La": 0.0}, "lowest_empty_state_shares": {"Si": 0.0, "O": 0.38, "Hf": 0.6, "La": 0.02}, "threshold_shift_V": -1.065, "largest_force_left_eV_per_angstrom": 0.076, "dopants": {"La": {"effective_coordination_number": 5.33, "oxygen_bond_angstrom": 2.425, "share_of_its_oxygens_on_Si": 0.47, "share_of_its_oxygens_on_Hf": 0.6}}, "Si_O_Si_bridges": 42, "oxygens_on_one_Si": 12, "O_O_bonds": 0}, "structure_from_the_learned_potentials": {"cell_angstrom": [10.5, 10.5, 28.0], "elements": "Si O Si O O O O O O Si O O Si O O O Si O O O Si O O O Si O O O O O Si O Si Si Si Si Si Si O O O O O Si Si O O O Si O O Si O Si Si O O Si O Si O O O O Si O O O O O Si O O Hf O O O O O O O O Hf Hf O Hf O O Hf O O O O O O O O O Hf Hf Hf Hf Hf Hf Hf O Hf O O O O O Hf Hf Hf Hf O O O Hf O O O Hf O O O Hf O O O O O Hf Hf O O O O Hf O Hf O O La O La La O O O O O La", "tags": "0010100110000100011111110000010100001110001101101101011001100100011011102112212211121121212121122212121112211112112122112222112222121221121212211111111111", "positions_angstrom": [[4.132, 8.754, 5.898], [2.688, 8.373, 5.196], [9.737, 0.79, 13.004], [7.721, 10.191, 6.259], [7.252, 7.998, 12.436], [3.812, 10.216, 6.505], [1.936, 1.716, 6.016], [1.85, 2.19, 10.732], [4.066, 8.793, 12.316], [5.612, 3.394, 6.609], [0.353, 2.418, 8.106], [10.269, 0.332, 6.612], [8.254, 7.881, 8.433], [9.24, 2.812, 10.279], [8.756, 3.938, 7.868], [3.432, 5.638, 8.316], [9.342, 2.672, 8.699], [3.397, 0.04, 10.47], [1.648, 8.792, 11.315], [6.772, 1.868, 10.206], [3.232, 9.002, 10.938], [6.126, 4.341, 10.717], [1.49, 4.199, 12.657], [1.431, 6.49, 10.096], [0.407, 1.832, 6.568], [3.043, 1.366, 8.285], [9.001, 9.326, 8.416], [4.945, 4.82, 6.186], [0.233, 7.231, 5.517], [0.15, 10.038, 13.418], [9.237, 6.753, 5.956], [3.545, 7.914, 9.751], [8.638, 3.799, 6.241], [2.546, 6.866, 8.941], [3.883, 5.871, 6.761], [1.753, 7.31, 6.043], [0.97, 7.312, 11.472], [9.971, 3.328, 18.139], [4.291, 2.54, 10.257], [9.83, 2.774, 5.74], [2.514, 5.866, 5.866], [5.71, 3.415, 8.214], [2.715, 1.966, 13.25], [1.909, 5.361, 13.737], [7.04, 8.724, 6.04], [7.689, 2.99, 12.372], [8.784, 0.866, 14.318], [8.46, 1.379, 8.221], [5.726, 3.066, 9.793], [0.087, 2.086, 12.63], [4.424, 7.41, 6.786], [8.274, 7.176, 11.498], [5.634, 8.903, 5.235], [6.997, 4.446, 12.118], [1.58, 2.625, 12.307], [9.16, 6.843, 7.579], [8.917, 5.226, 5.528], [3.089, 1.525, 9.905], [7.927, 7.391, 9.914], [3.354, 1.25, 6.717], [6.888, 8.104, 7.561], [9.875, 7.458, 11.621], [7.098, 3.296, 5.944], [4.581, 2.198, 6.205], [8.854, 0.055, 7.371], [3.515, 5.247, 13.98], [8.615, 0.629, 11.764], [1.863, 7.658, 7.663], [8.092, 5.594, 11.859], [6.076, 4.726, 13.398], [8.092, 2.035, 11.131], [8.114, 7.74, 5.293], [9.202, 1.549, 22.75], [7.05, 1.577, 17.435], [7.876, 5.303, 19.218], [6.393, 1.546, 22.8], [9.203, 5.051, 22.748], [8.781, 0.561, 16.922], [1.463, 3.298, 20.988], [3.958, 8.547, 22.751], [8.492, 8.624, 18.914], [1.618, 6.711, 12.839], [1.929, 8.535, 17.264], [10.497, 10.296, 22.377], [0.67, 3.352, 16.977], [4.13, 3.174, 18.647], [3.953, 1.554, 22.746], [5.329, 4.83, 18.82], [7.83, 1.548, 21.277], [5.357, 1.573, 18.701], [3.994, 6.797, 20.791], [6.166, 10.262, 17.111], [9.209, 8.549, 22.751], [8.464, 3.331, 17.519], [2.761, 4.964, 18.924], [3.95, 5.051, 22.752], [6.392, 5.047, 22.801], [3.988, 3.304, 20.791], [6.917, 4.923, 17.52], [5.247, 6.798, 22.377], [6.753, 8.229, 16.739], [2.582, 5.049, 21.275], [1.485, 5.298, 17.234], [9.266, 6.705, 18.683], [4.316, 6.656, 18.578], [6.713, 3.298, 20.987], [0.0, 6.798, 22.372], [10.5, 1.876, 18.735], [0.549, 10.0, 17.703], [7.896, 1.306, 19.203], [2.798, 1.556, 19.125], [9.239, 3.297, 20.793], [10.022, 10.038, 15.495], [1.672, 1.537, 17.334], [7.83, 5.048, 21.277], [4.498, 10.172, 18.596], [9.242, 10.296, 20.793], [1.144, 5.048, 22.798], [8.143, 6.562, 17.02], [9.411, 0.014, 18.757], [1.143, 1.547, 22.804], [6.399, 8.549, 22.802], [6.716, 10.297, 20.985], [5.243, 3.298, 22.375], [5.653, 6.411, 16.917], [5.483, 8.357, 18.552], [6.718, 6.799, 20.99], [5.25, 10.296, 22.375], [1.466, 10.298, 20.989], [3.993, 10.295, 20.794], [0.532, 7.073, 17.735], [9.243, 6.799, 20.791], [6.048, 3.233, 16.642], [2.586, 8.549, 21.277], [2.579, 1.548, 21.278], [3.19, 10.257, 17.043], [3.006, 6.78, 17.034], [1.469, 6.8, 20.983], [1.11, 0.958, 15.532], [10.493, 3.297, 22.377], [3.216, 2.897, 16.848], [7.835, 8.548, 21.278], [1.15, 8.546, 22.8], [2.962, 8.542, 19.107], [5.079, 6.89, 13.426], [8.292, 8.913, 15.517], [2.69, 10.281, 14.138], [6.801, 10.032, 13.829], [10.378, 4.848, 18.641], [1.252, 8.792, 15.421], [1.256, 5.359, 15.214], [5.004, 0.871, 14.323], [5.659, 8.353, 15.048], [4.524, 3.056, 14.663]]}, "structure_after_r2SCAN": {"cell_angstrom": [10.5, 10.5, 28.0], "elements": "Si O Si O O O O O O Si O O Si O O O Si O O O Si O O O Si O O O O O Si O Si Si Si Si Si Si O O O O O Si Si O O O Si O O Si O Si Si O O Si O Si O O O O Si O O O O O Si O O Hf O O O O O O O O Hf Hf O Hf O O Hf O O O O O O O O O Hf Hf Hf Hf Hf Hf Hf O Hf O O O O O Hf Hf Hf Hf O O O Hf O O O Hf O O O Hf O O O O O Hf Hf O O O O Hf O Hf O O La O La La O O O O O La", "tags": "0010100110000100011111110000010100001110001101101101011001100100011011102112212211121121212121122212121112211112112122112222112222121221121212211111111111", "positions_angstrom": [[4.132, 8.754, 5.898], [2.688, 8.373, 5.196], [9.68, 0.592, 12.804], [7.721, 10.191, 6.259], [7.206, 7.756, 12.343], [3.812, 10.216, 6.505], [1.936, 1.716, 6.016], [1.769, 2.063, 10.629], [4.133, 8.724, 12.223], [5.612, 3.394, 6.609], [0.353, 2.418, 8.106], [10.269, 0.332, 6.612], [8.254, 7.881, 8.433], [9.176, 2.808, 10.27], [8.756, 3.938, 7.868], [3.432, 5.638, 8.316], [9.342, 2.672, 8.699], [3.461, 0.018, 10.447], [1.696, 8.752, 11.26], [6.7, 1.808, 10.142], [3.276, 8.973, 10.875], [6.133, 4.293, 10.727], [1.328, 4.095, 12.416], [1.422, 6.468, 10.048], [0.407, 1.832, 6.568], [3.043, 1.366, 8.285], [9.001, 9.326, 8.416], [4.945, 4.82, 6.186], [0.233, 7.231, 5.517], [0.078, 9.814, 13.146], [9.237, 6.753, 5.956], [3.582, 7.9, 9.691], [8.638, 3.799, 6.241], [2.546, 6.866, 8.941], [3.883, 5.871, 6.761], [1.753, 7.31, 6.043], [0.981, 7.286, 11.42], [9.995, 3.034, 17.84], [4.239, 2.565, 10.262], [9.83, 2.774, 5.74], [2.514, 5.866, 5.866], [5.71, 3.415, 8.214], [2.652, 1.899, 13.122], [1.858, 5.179, 13.517], [7.04, 8.724, 6.04], [7.64, 2.837, 12.338], [8.725, 0.618, 14.109], [8.46, 1.379, 8.221], [5.689, 3.046, 9.783], [0.021, 1.915, 12.533], [4.424, 7.41, 6.786], [8.311, 7.013, 11.442], [5.634, 8.903, 5.235], [7.07, 4.348, 12.093], [1.486, 2.504, 12.19], [9.16, 6.843, 7.579], [8.917, 5.226, 5.528], [3.088, 1.493, 9.891], [7.948, 7.301, 9.877], [3.354, 1.25, 6.717], [6.888, 8.104, 7.561], [9.889, 7.398, 11.584], [7.098, 3.296, 5.944], [4.581, 2.198, 6.205], [8.854, 0.055, 7.371], [3.459, 4.96, 13.71], [8.572, 0.494, 11.55], [1.863, 7.658, 7.663], [8.233, 5.414, 11.769], [6.176, 4.678, 13.376], [8.036, 1.941, 11.046], [8.114, 7.74, 5.293], [9.266, 1.232, 22.4], [7.093, 1.287, 17.127], [7.916, 5.004, 18.869], [6.457, 1.23, 22.451], [9.267, 4.735, 22.398], [8.807, 0.244, 16.616], [1.527, 2.981, 20.639], [4.022, 8.231, 22.402], [8.494, 8.311, 18.566], [1.686, 6.61, 12.718], [1.965, 8.234, 16.926], [10.561, 9.979, 22.027], [0.69, 3.07, 16.675], [4.203, 2.885, 18.314], [4.017, 1.237, 22.396], [5.379, 4.546, 18.484], [7.894, 1.232, 20.928], [5.41, 1.278, 18.386], [4.058, 6.48, 20.442], [6.203, 9.982, 16.8], [9.273, 8.233, 22.401], [8.501, 3.028, 17.202], [2.818, 4.668, 18.616], [4.014, 4.735, 22.402], [6.456, 4.73, 22.452], [4.052, 2.988, 20.442], [6.964, 4.637, 17.177], [5.311, 6.482, 22.027], [6.801, 7.945, 16.467], [2.646, 4.733, 20.926], [1.516, 4.999, 16.965], [9.301, 6.406, 18.337], [4.359, 6.367, 18.242], [6.777, 2.982, 20.638], [0.064, 6.482, 22.023], [10.536, 1.572, 18.408], [0.591, 9.676, 17.413], [7.947, 1.0, 18.874], [2.869, 1.235, 18.78], [9.303, 2.98, 20.444], [10.024, 9.727, 15.194], [1.686, 1.265, 17.042], [7.894, 4.732, 20.927], [4.528, 9.895, 18.246], [9.306, 9.98, 20.443], [1.208, 4.732, 22.449], [8.197, 6.252, 16.676], [9.443, -0.309, 18.422], [1.207, 1.231, 22.455], [6.463, 8.233, 22.453], [6.78, 9.981, 20.635], [5.306, 2.982, 22.025], [5.692, 6.135, 16.587], [5.52, 8.072, 18.239], [6.782, 6.483, 20.641], [5.314, 9.98, 22.026], [1.53, 9.982, 20.639], [4.057, 9.978, 20.444], [0.582, 6.789, 17.446], [9.307, 6.483, 20.441], [6.057, 2.94, 16.358], [2.649, 8.233, 20.927], [2.643, 1.232, 20.928], [3.218, 9.979, 16.679], [3.042, 6.467, 16.694], [1.533, 6.484, 20.633], [1.061, 0.696, 15.272], [10.557, 2.98, 22.028], [3.225, 2.65, 16.538], [7.899, 8.232, 20.928], [1.214, 8.23, 22.45], [3.016, 8.243, 18.751], [4.969, 6.702, 13.284], [8.31, 8.608, 15.224], [2.75, 10.143, 13.967], [6.756, 9.808, 13.598], [10.41, 4.554, 18.339], [1.292, 8.526, 15.091], [1.192, 5.147, 14.973], [4.985, 0.692, 14.064], [5.618, 8.162, 14.843], [4.565, 2.885, 14.412]]}, "run_times": ["melt and quench of 2 cells with the learned potential PET-MAD, 64 runs (154 atoms): 1,943 to 4,357 s each on 4 vCPUs (AMD EPYC, Intel Xeon).", "r²SCAN relaxation, 128 runs (154 atoms): 103 to 865 s each on 16 vCPUs (AMD EPYC, Intel Xeon).", "HSE06 single point, 4 runs (154 atoms): 361 to 417 s each on 16 vCPUs (AMD EPYC)."]}